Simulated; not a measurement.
{"formula": "Na2HfReO6", "space_group": "I4/m", "property": "band gap", "method": {"name": "HSE06, without phonons or spin–orbit coupling", "program": "dft", "known_error": "In our tests HSE06 and r²SCAN disagreed on which magnets are half-metals, as on Co₂MnSi and Co₂FeSi, and we have no test of one spin's gap against measurement."}, "notes": ["HSE06 exaggerates a metal's splitting of the spins, and can make a half-metal of one that really has no such gap, or no moments.", "The calculation keeps the crystal's symmetry, so it could miss a gap that needs orbitals or charges to order, or atoms to pair.", "Spin–orbit coupling, which is left out, can open a gap in a partly filled 4d or 5d shell.", "An atomic sphere holds only a third to three quarters of a 4d or 5d ion's spin.", "The remaining notes are on the crystal's structure and ground state.", "Without a U, r²SCAN can turn an insulating oxide or halide with moments into a metal.", "r²SCAN can give a metal moments that are too large, or that the real one lacks, and can choose the wrong order."], "caution": "Some of these results are doubtful; see the notes after them.", "values": {"band_gap_eV": 0.0, "gap_of_one_spin_eV": 2.88, "sizes_of_the_largest_moments_within_atomic_spheres_μB": {"Re": 0.45}}, "structure": {"cell": {"a": 5.492, "c": 7.916}, "sites": [["Na", "4d", 0, 0.5, 0.25], ["Hf", "2a", 0, 0, 0], ["Re", "2b", 0, 0, 0.5], ["O", "4e", 0, 0, 0.2599], ["O", "8h", 0.2113, 0.3104, 0]], "relaxed_in": "r²SCAN", "starting_structure": "a calculated one from the Open Quantum Materials Database"}, "ground_state": {"method": "r²SCAN", "program": "dft", "energy_above_hull_meV_per_atom": 37, "band_gap_eV": 0.0, "band_gap_with_spin_orbit_eV": 0.0, "magnetic_order": "ferromagnetic"}, "notes_on_the_results": {"notes": ["It is a half-metal in HSE06: the minority spin has a gap of 2.88 eV, with the Fermi level about 2.6 eV above the gap's lower edge.", "HSE06's state is the lower of two that were found with the d or f orbitals filled differently, by 12 meV per atom.", "In r²SCAN it isn't a half-metal.", "HSE06's run for the gap ends with other moments than the ground state's: the net moment per formula unit goes from 0.33 to 1.00 μB and the moment on one Re goes from 0.15 to 0.45 μB.", "The remaining notes are on the crystal's structure and ground state.", "Spin–orbit coupling takes the ground state's largest spin moment from 0.18 to 0.07 μB."]}, "run_times": {"this_property": ["HSE06 single point with band energies, 2 runs (10 atoms, 5×5×5 k-mesh, bands at 8 k-points, spin-polarised): 38 to 75 s each on 16 vCPUs (Intel Xeon).", "PBEsol+U single point (10 atoms, 3×3×3 k-mesh, spin-polarised): 6 s on 4 vCPUs (Intel Xeon).", "PBEsol+U search for the lowest filling of the orbitals (10 atoms, 3×3×3 k-mesh, spin-polarised, light settings): 1.9 min on 4 vCPUs (Intel Xeon).", "PBEsol+U single point (10 atoms, 3×3×3 k-mesh, spin-polarised): 7 s on 4 vCPUs (Intel Xeon).", "Together these used 39 vCPU-minutes."]}}